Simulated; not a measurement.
{"material": "amorphous HfO₂", "defect": "Zn in place of Hf", "method": "These results are calculated by density functional theory, in the hybrid HSE06 unless a key names another functional. The film is modelled by 6 periodic cells, with no surface, which were chosen from 12 for a low energy and a wide gap. First the learned potential PET-MAD-S 1.6 quenched them from the melt at about 70 K/ps, with springs to keep hot anions from pairing. r²SCAN then aged each by keeping whichever of over 100 local disturbances lowered it, and r²SCAN+rVV10 relaxed it to zero stress. Plain r²SCAN then relaxed its atoms once more. Each site is a random Hf atom of a cell. The film only relaxes about the defect, and isn't melted or annealed with it, so an impurity that was there during growth may be bonded otherwise. Our plane-wave PAW DFT code relaxed each charge at fixed volume and spin, first in r²SCAN (500 eV) from distorted starts and from the neighbouring charges' structures, and then in HSE06 (450 eV) from the best of those, at Γ. Spin–orbit coupling and zero-point motion are left out. Charged cells have Kumagai and Oba's correction, and vertical levels that of Gake et al., both in our own code, with the film's dielectric constants from perturbation theory in r²SCAN, at Γ in one to three of its cells.", "known_error": "In our tests, mostly on vacancies, H and main-group guests in oxides and nitrides, a site's thermodynamic level in HSE06 moved by 0.05 eV in VASP at the same structures (root mean square), by 0.2 in a cell four times as large, and by 0.2 with 60% more starts, which moved a mean of six sites by 0.1. Most hardly moved, and a few by 1 eV or more. Those starts moved HSE06's vertical levels by 0.4 eV, and formation energies in both HSE06 and r²SCAN by 0.2, apart from two sites in Si₃N₄. Where we compared them, HSE06's gaps of such cells lay from about 1.5 eV under measured ones (SiO₂ and AlN) to about 1 over (Nb₂O₅), so whether a level near an edge is in a real film's gap isn't settled.", "check_against_measurements": "In HSE06, eleven vertical levels in amorphous oxides were 0.9 eV from measured absorption, photoemission and detrapping energies (root mean square), which misses our bar of 0.6, though an absorption also has the attraction that these leave out. The error in a change was 1.2 eV, against 2.1 for predicting none. HSE06's thermodynamic levels in two silicate glasses failed against redox potentials in melts: under 80% of pairs were in order, and changes were worse than predicting none. A melt compensates each charge and these cells don't, and the errors follow the defect's charge, by about 1 eV for each unit.", "definitions": "A level is the Fermi level at which two relaxed charges are equal in energy, whatever barrier lies between them. A vertical level keeps the atoms of its first charge, and has no attraction between electron and hole. Each method's edges are its own highest filled and lowest empty levels of the same cell with nothing added. They can be tail states, and they and the film's own traps can lie on the miscoordinated atoms that a fast quench leaves. U is the level at which a charge gains an electron less that at which it loses one. It is given only at sites where every carrier is on or beside the defect, and the spin on the Zn changes in both steps with no bond between anions made or broken, so its mean needn't be the difference of the mean levels. A carrier counts as spread if under about half of it lies in a sphere of 15 atoms' volume. So small a cell can't hold a shallow, hydrogen-like state. A state with no unpaired electron is spin-restricted. Each method has its own state of each charge, which is the lowest that it found, except that one with a spread carrier has to be 0.7 eV lower to count, and one with a carrier trapped elsewhere 0.5 eV. Charges that weren't tried can be lower, as the film itself can trap further carriers. A bond is any contact within 0.45 Å of the covalent radii's sum that no third atom bridges at over 80°. Formation energies have the Fermi level at the method's own valence edge, and exchange atoms with hcp Zn and hcp Hf. They leave out what the glass itself gained, where undoing the defect shows a gain. If the Zn held all the change, its formal valence would be the charge plus 4. An atom's spin or share is that in its Voronoi cell.", "charges_tried": ["0", "−1", "−2"], "site": "2 of 6", "place_angstrom": [7.54, 0.67, 5.51], "bonds_of_the_Hf_that_was_there_in_r2scan": "O at 1.97, O at 1.98, O at 1.98, O at 2.00, O at 2.28, O at 2.82 Å", "the_host_cells_atoms_by_number_of_bonds_in_r2scan": {"Hf": {"6": 9, "7": 20, "8": 6, "9": 1}, "O": {"2": 1, "3": 37, "4": 32, "5": 2}}, "structure_before_relaxing_made_from_the_r2scan_host": {"lattice_angstrom": [[10.716, 0.198, -0.135], [0.195, 10.856, 0.181], [-0.131, 0.181, 10.721]], "positions_angstrom": {"Hf1": [1.67, 3.96, 5.41], "Hf2": [6.84, 9.04, 3.73], "Hf3": [1.4, 0.49, 5.13], "Hf4": [10.37, 1.7, 2.47], "Hf5": [6.75, 5.89, 2.44], "Hf6": [5.94, 1.47, 8.75], "Hf7": [9.3, 11.17, 10.78], "Hf8": [10.06, 5.91, 7.61], "Hf9": [9.34, 3.9, 4.69], "Hf10": [2.89, 4.46, 9.14], "Hf11": [5.9, 4.32, 7.35], "Hf12": [5.94, 4.17, 10.67], "Hf13": [2.96, 1.64, 7.52], "Hf14": [10.06, 9.2, 4.92], "Hf15": [5.26, 6.97, 9.06], "Hf16": [3.14, 9.58, 9.57], "Hf17": [7.66, 6.71, 5.67], "Hf18": [6.6, 9.41, 0.5], "Hf19": [2.44, 4.19, 1.81], "Hf20": [4.82, 9.37, 6.46], "Hf21": [9.97, 4.2, 0.06], "Hf22": [1.61, 8.99, 2.24], "Hf23": [10.19, 6.52, 2.88], "Hf24": [7.77, 9.19, 8.01], "Hf25": [6.88, 1.93, 2.2], "Hf26": [0.23, 10.12, 8.13], "Hf27": [4.4, 6.13, 4.87], "Hf28": [4.11, 7.13, 1.28], "Hf29": [2.0, 7.46, 6.84], "Hf30": [1.72, 1.21, 0.14], "Hf31": [8.98, 7.84, 10.76], "Hf32": [9.47, 2.66, 7.6], "Hf33": [4.57, 2.64, 4.63], "Hf34": [1.31, 6.86, 10.36], "Hf35": [4.22, 10.75, 2.73], "O36": [5.91, 6.32, 6.53], "O37": [1.08, 9.46, 6.24], "O38": [8.3, 10.36, 4.19], "O39": [10.89, 7.74, 1.1], "O40": [1.42, 5.94, 8.25], "O41": [3.9, 3.96, 0.49], "O42": [8.36, 4.91, 6.44], "O43": [4.77, 8.72, 10.52], "O44": [1.63, 2.27, 1.87], "O45": [2.92, 12.92, 5.52], "O46": [9.86, 4.17, 8.78], "O47": [5.77, 6.01, 0.48], "O48": [3.08, 4.05, 3.8], "O49": [10.38, 2.18, 0.23], "O50": [2.34, 2.45, 9.4], "O51": [8.77, 2.79, 3.06], "O52": [10.02, 6.48, 9.68], "O53": [5.26, 10.09, 4.49], "O54": [4.22, 5.5, 7.98], "O55": [8.57, 6.46, 1.55], "O56": [6.48, 1.84, 4.32], "O57": [3.57, 8.38, 7.98], "O58": [6.67, 10.97, 7.29], "O59": [7.33, 10.84, 9.79], "O60": [0.13, 5.08, 4.43], "O61": [7.0, 8.8, 5.87], "O62": [0.42, 2.4, 4.34], "O63": [8.83, 2.14, 5.75], "O64": [1.35, 4.74, 10.56], "O65": [10.68, 10.97, 4.02], "O66": [6.36, 8.0, 1.96], "O67": [7.37, 2.75, 7.96], "O68": [8.59, 9.35, 1.06], "O69": [3.64, 8.67, 2.54], "O70": [2.53, 3.62, 7.25], "O71": [4.54, 1.8, 2.78], "O72": [8.55, 0.98, 1.52], "O73": [10.65, 4.05, 6.44], "O74": [2.51, 5.83, 5.66], "O75": [3.22, 0.0, 0.67], "O76": [6.55, 5.36, 8.98], "O77": [4.63, 5.95, 2.85], "O78": [8.79, 7.82, 4.11], "O79": [1.26, 8.44, 8.75], "O80": [4.18, 0.38, 8.78], "O81": [0.54, 10.55, 1.32], "O82": [3.32, 10.74, 6.54], "O83": [2.19, -0.24, 3.37], "O84": [8.21, 5.38, 3.88], "O85": [5.37, 4.34, 5.25], "O86": [2.31, 6.24, 1.68], "O87": [6.34, 3.89, 2.11], "O88": [6.27, 7.04, 4.18], "O89": [4.9, 2.24, 6.76], "O90": [5.87, 8.63, 8.04], "O91": [10.81, 4.87, 1.8], "O92": [6.27, 1.91, 0.17], "O93": [0.72, 1.14, 7.0], "O94": [8.09, 4.01, 0.23], "O95": [6.27, 10.57, 2.16], "O96": [10.72, 7.36, 6.23], "O97": [2.37, 8.43, 0.4], "O98": [3.75, 7.97, 5.53], "O99": [9.25, 10.14, 6.7], "O100": [8.51, 7.34, 7.49], "O101": [0.61, 8.02, 3.7], "O102": [9.55, 9.42, 9.36], "O103": [4.92, 3.32, 8.99], "O104": [7.22, 8.08, 9.89], "O105": [3.35, 6.57, 10.04], "O106": [1.63, 10.9, 9.43], "O107": [9.58, 1.03, 8.72], "Zn108": [7.54, 0.67, 5.51]}}, "gap_in_hse06_ev": 5.43, "gap_in_r2scan_ev": 4.33, "levels": [{"charges": "0/−1", "above_valence_edge_in_hse06_ev": 1.81, "below_conduction_edge_in_hse06_ev": 3.62, "above_valence_edge_in_r2scan_ev": 0.82, "notes_on_hse06": ["Here a carrier lies mainly on the film's atoms beyond the defect's first neighbours at charge 0, in a trap that the film has anyway or that the defect made."]}, {"charges": "−1/−2", "above_valence_edge_in_hse06_ev": 0.93, "below_conduction_edge_in_hse06_ev": 4.5, "above_valence_edge_in_r2scan_ev": 0.29, "notes_on_hse06": ["Here the spin changes on the atoms beside the Zn, and hardly on the Zn itself."]}, {"charges": "0/−2", "above_valence_edge_in_hse06_ev": 1.37, "below_conduction_edge_in_hse06_ev": 4.06, "above_valence_edge_in_r2scan_ev": 0.55, "notes_on_hse06": ["Here a carrier lies mainly on the film's atoms beyond the defect's first neighbours at charge 0, in a trap that the film has anyway or that the defect made."]}], "vertical_levels": [{"from_charge": "−1", "to_charge": "−2", "above_valence_edge_in_hse06_ev": 2.57, "below_conduction_edge_in_hse06_ev": 2.87}], "states_in_hse06": [{"charge": "0", "unpaired_electrons": 0, "carriers": "some trapped elsewhere in the film", "lowest_of_the_charges_tried_at_fermi_levels": "below 1.37 eV", "formation_energy_in_r2scan_ev": 8.46, "bonds_of_the_added_Zn": "O at 1.94, O at 1.94, O at 1.97, O at 1.98 Å", "new_bonds_between_anions": ["O76–O94 at 1.44 Å"], "trapped_pairs": [{"what": "two holes, in a new bond", "mainly_on": [{"atom": "O76", "from_the_added_atom_angstrom": 5.7, "bonds": "O at 1.44, Hf at 2.23, Hf at 2.27, Hf at 2.63 Å"}, {"atom": "O94", "from_the_added_atom_angstrom": 6.1, "bonds": "O at 1.44, Hf at 2.14, Hf at 2.21 Å"}]}], "other_minima": [{"uncorrected_energy_over_this_in_hse06_ev": 0.88, "unpaired_electrons": 0, "carriers": "on or beside the defect"}, {"uncorrected_energy_over_this_in_hse06_ev": 0.98, "unpaired_electrons": 2}, {"uncorrected_energy_over_this_in_hse06_ev": 1.14, "unpaired_electrons": 2}, {"uncorrected_energy_over_this_in_hse06_ev": 1.54, "unpaired_electrons": 2}], "unpaired_electrons_tried_in_either_method": [0, 2], "starts": {"HSE06": 5, "r²SCAN": 26}, "largest_force_ev_per_angstrom": 0.043, "relaxed_positions_of_atoms_that_moved_over_0.15_angstrom": {"Hf6": [6.09, 1.32, 8.64], "Hf11": [5.98, 4.17, 7.44], "Hf12": [5.63, 4.08, 10.7], "Hf13": [3.12, 1.69, 7.54], "Hf17": [7.55, 6.65, 5.76], "Hf19": [2.28, 4.23, 1.84], "Hf27": [4.22, 6.07, 4.67], "O36": [6.09, 6.28, 7.12], "O51": [8.83, 2.89, 2.93], "O54": [4.58, 5.25, 8.59], "O56": [6.5, 2.03, 4.25], "O57": [3.65, 8.22, 8.01], "O58": [6.85, 10.99, 7.24], "O61": [6.87, 8.68, 5.93], "O70": [2.67, 3.69, 7.23], "O76": [7.01, 5.06, 9.25], "O85": [5.29, 4.5, 5.41], "O87": [6.44, 3.92, 1.99], "O88": [6.13, 6.93, 4.3], "O90": [5.86, 8.85, 8.13], "O94": [7.9, 4.35, -0.37], "O99": [9.34, 9.96, 6.76], "O103": [4.96, 3.02, 8.95], "Zn108": [7.5, 0.84, 5.46]}}, {"charge": "−1", "unpaired_electrons": 1, "carriers": "on or beside the defect", "formation_energy_in_r2scan_ev": 9.28, "correction_included_in_hse06_ev": 0.35, "bonds_of_the_added_Zn": "O at 1.93, O at 1.96, O at 1.96, O at 2.06 Å", "atoms_with_most_spin": [{"atom": "O56", "spin": 0.53, "from_the_added_atom_angstrom": 2.1, "bonds": "Zn at 2.06, Hf at 2.09, Hf at 2.13 Å"}, {"atom": "O71", "spin": 0.44, "from_the_added_atom_angstrom": 4.0, "bonds": "Hf at 2.05, Hf at 2.08, Hf at 2.44 Å"}], "other_minima": [{"uncorrected_energy_over_this_in_hse06_ev": 0.33, "unpaired_electrons": 1, "carriers": "some trapped elsewhere in the film"}], "unpaired_electrons_tried_in_either_method": [1], "starts": {"HSE06": 3, "r²SCAN": 10}, "largest_force_ev_per_angstrom": 0.018, "relaxed_positions_of_atoms_that_moved_over_0.15_angstrom": {"Hf32": [9.32, 2.68, 7.54], "O56": [6.34, 1.81, 4.18], "O63": [8.67, 2.22, 5.72], "O99": [9.32, 9.99, 6.75]}}, {"charge": "−2", "unpaired_electrons": 0, "lowest_of_the_charges_tried_at_fermi_levels": "above 1.37 eV", "formation_energy_in_r2scan_ev": 9.57, "correction_included_in_hse06_ev": 0.87, "bonds_of_the_added_Zn": "O at 1.95, O at 1.95, O at 1.98, O at 1.99 Å", "unpaired_electrons_tried_in_either_method": [0], "starts": {"HSE06": 2, "r²SCAN": 8}, "largest_force_ev_per_angstrom": 0.015, "relaxed_positions_of_atoms_that_moved_over_0.15_angstrom": {"O99": [9.32, 9.96, 6.77], "Zn108": [7.46, 0.79, 5.47]}}]}